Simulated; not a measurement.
{"film": "amorphous InGaZnO₄", "defect": "an oxygen vacancy", "method": "Plane-wave PAW DFT in VASP 6.6.1, with the potentials In_d, Ga_d_GW, Zn, O and H, at 450 eV, in a periodic amorphous cell of about 72 metal atoms, made self-consistent at the one k-point (¼, ¼, ¼). Each run begins with a rough one in PBEsol, which in a charged cell gives a BRMIX warning, as it starts from neutral atoms. Every run is a single point at a structure that r²SCAN relaxed in our DFT code, in a cell that a learned potential had quenched. A defect's structure is a minimum from a search about one site. It needn't be the lowest there, nor its charge the stable one. The cell has one defect for about 100 O, and a uniform background cancels any charge. Its O are matched to the perfect film's by the least movement, which also names any vacant site, and a distance from the defect is from the nearest of that site and its H. r²SCAN and LAK are meta-GGAs, and HSE06 is a screened hybrid. A hyperfine coupling, as ESR or ENDOR sees it, is between the cell's one unpaired electron and a nucleus, with the atoms at rest, scalar relativity and no spin–orbit coupling. It has an isotropic (Fermi contact) part and a dipolar one, and its principal values include both. The core's polarisation is included for O, and left out for the metals. The nuclear g-factors are 5.586 for ¹H, −0.758 for ¹⁷O, 1.231 for ¹¹⁵In, 1.344 for ⁶⁹Ga and 0.350 for ⁶⁷Zn, from PySCF's table. An atom's spin is that within its own sphere, so the atoms' spins add up to less than one, and H's small sphere holds only about 37% of a neutral H atom's. The spread is the share of the atoms over which the spin lies, by the participation ratio of their spins' sizes. The pattern's standard deviation is that in field of all the ESR lines together, resolved splittings included, from the couplings of all the cell's In, Ga and H, taken as those isotopes, over all directions, at a g of 2 and in a much greater field. It isn't one line's width, and where one nucleus gives most of it, ESR may see separate lines. In, Ga and Zn count as bonded to O within 2.65, 2.35 and 2.5 Å, and to H within 2.45, 2.2 and 2.25, and H to O within 1.3.", "film's_making": "The film is modelled by 8 cubic, periodic and stoichiometric cells of 168 atoms, with no surface and no hydrogen of their own. A learned potential cooled each from a melt, at 10 K/ps from 1,900 to 700 K, at no pressure. r²SCAN relaxed the cells to zero pressure, though a cube keeps a shear stress of about 1 GPa, and aged them: it put a vacancy (neutral, and +2) or a proton at each O, or a hydride beside each metal atom, relaxed, undid that and relaxed again, and kept any form that was over 0.04 eV lower with no O–O or metal–metal bond. A wider search can still find lower ones. A sputtered or ALD film isn't made so, and its structure may differ.", "known_errors": "Such a form is almost never the stable one, and many sites have none. Of about 2,100, 99% lay over the mean of the two neighbouring charges in HSE06, and a neutral H atom by 1.7 to 3.2 eV. In eight small radicals in r²SCAN, each element's largest principal values were on average within 3% of those of PySCF with all electrons. In another, whose spin lies in a p orbital of O, r²SCAN's isotropic part there was 50% too large, and HSE06's 4%. At a Zn with spin in its d shell, the core's term that is left out can exceed the isotropic coupling. In six defects' cells in r²SCAN, four k-points moved the largest isotropic coupling by at most 3%, though in three the gap closed, so a larger cell, which wasn't tried, might not hold the electron so. LAK's and HSE06's values are at r²SCAN's structure, and would differ at their own. No second code has repeated a film.", "lab_check": "Against the largest principal values at ten nuclei, of interstitial Zn in ZnSe, H in CaF₂, muonium in MgO and the radicals ZnH, GaO and InO, HSE06's median miss was 5%, with eight within 30%, which passes our bars of 15% and three quarters. r²SCAN's was 5%, and LAK's 6%. But the only Ga and In among them, in GaO and InO, were 46 and 68% too small in HSE06, 30 and 44% in r²SCAN, and 10 and 12% in LAK. We found no measured coupling of a vacancy, or in a film.", "series": "Hyperfine couplings: oxygen vacancies in amorphous InGaZnO₄", "cell": {"name": "cell 3, site 119, from a later search", "atoms_with_no_defect": "In24 Ga24 Zn24 O96", "side_Å": 12.92, "film's_density_g/cm³": 5.84}, "charge": "+1", "metals_about_the_vacant_site_in_the_perfect_film": "InGaZn2", "atoms_within_4_Å_of_the_defect_or_described_below,_by_their_numbers_in_this_cell,_xyz_in_Å": "the vacant site: 0.00 0.00 0.00; Ga 26: -1.80 -0.41 0.44; Zn 71: 1.46 0.41 1.61; O 152: 0.46 -0.15 -2.20; Zn 55: 0.64 -1.85 -1.30; In 18: 0.93 1.77 -1.50; O 98: 2.05 1.68 0.26; O 151: -2.19 -1.56 -0.87; O 117: 0.56 -2.88 0.31; O 155: 0.55 -0.75 2.81; O 122: -2.79 1.16 0.52; O 161: -2.11 -1.22 2.12; Zn 70: -1.54 -0.99 -2.72; O 142: -0.83 3.00 -1.12; In 14: -0.30 -2.54 2.15; Ga 41: -2.49 2.06 -1.13; O 95: 2.81 -1.69 -1.32; O 145: -2.43 0.87 -2.52; O 139: 3.19 -0.77 1.68; O 88: -0.45 -2.82 -2.73; Zn 56: -1.62 0.07 3.63; In 1: -4.53 0.85 1.83; In 11: 1.08 -1.36 4.82; Zn 50: -3.91 -2.25 -1.45", "about_this_form": ["In r²SCAN this form's highest filled level lies over the conduction edge or within 0.6 eV of it, so in a larger cell the band may take its electrons."], "electrons": "one more than O²⁻, OH⁻, H⁻ and H₂ need", "spin's_spread": {"r²SCAN": 0.053, "LAK": 0.049, "HSE06": 0.04}, "atom_with_the_most_spin_in_its_sphere": {"r²SCAN": "Ga 26", "LAK": "Ga 26", "HSE06": "Ga 26"}, "nuclei,_which_are_any_H_and_the_atoms_with_the_most_spin_or_contact_density": [{"nucleus": "⁶⁹Ga of atom 26", "neighbours": "O at 1.78, 1.85 and 1.89 Å; nearest metal Ga at 3.00 Å", "from_the_defect_Å": 1.9, "in_the_perfect_film": "O at 1.79, 1.86, 1.86 and 1.90 Å; nearest metal Ga at 2.95 Å", "moved_from_there_Å": 0.09, "spin_in_s,_p_and_d": {"r²SCAN": "0.081 0.089 0.008", "LAK": "0.087 0.091 0.007", "HSE06": "0.086 0.094 0.011"}, "isotropic_coupling_MHz": {"r²SCAN": 1559, "LAK": 1690, "HSE06": 1636}, "principal_values_MHz": {"r²SCAN": [1500, 1503, 1675], "LAK": [1625, 1627, 1819], "HSE06": [1572, 1574, 1760]}}, {"nucleus": "¹⁷O of atom 151", "neighbours_(and_how_many_O_each_metal_has)": "Ga at 1.78 Å (3 O), Zn at 1.94 Å (5 O), Zn at 2.05 Å (6 O)", "from_the_defect_Å": 2.83, "in_the_perfect_film": "Ga at 1.79 Å (4 O), Zn at 1.90 Å (5 O), Zn at 2.05 Å (5 O)", "moved_from_there_Å": 0.1, "spin_in_s,_p_and_d": {"r²SCAN": "0.005 0.046 0.000", "LAK": "0.005 0.049 0.000", "HSE06": "0.005 0.047 0.000"}, "isotropic_coupling_MHz": {"r²SCAN": -43.2, "LAK": -46.0, "HSE06": -45.7}, "principal_values_MHz": {"r²SCAN": [-33.4, -33.7, -62.3], "LAK": [-36.3, -36.6, -65.2], "HSE06": [-35.4, -35.9, -65.9]}}, {"nucleus": "¹⁷O of atom 122", "neighbours_(and_how_many_O_each_metal_has)": "Ga at 1.85 Å (3 O), Ga at 1.90 Å (4 O), In at 2.19 Å (5 O)", "from_the_defect_Å": 3.07, "in_the_perfect_film": "Ga at 1.86 Å (4 O), Ga at 1.90 Å (4 O), In at 2.16 Å (5 O)", "moved_from_there_Å": 0.04, "spin_in_s,_p_and_d": {"r²SCAN": "0.007 0.035 0.000", "LAK": "0.007 0.042 0.000", "HSE06": "0.008 0.036 0.000"}, "isotropic_coupling_MHz": {"r²SCAN": -68.2, "LAK": -68.9, "HSE06": -71.2}, "principal_values_MHz": {"r²SCAN": [-60.6, -60.7, -83.2], "LAK": [-60.9, -61.0, -84.9], "HSE06": [-63.0, -63.4, -87.1]}}, {"nucleus": "⁶⁷Zn of atom 71", "neighbours": "O at 1.90, 1.94, 2.10 and 2.17 Å; nearest metal Zn at 2.65 Å", "from_the_defect_Å": 2.21, "in_the_perfect_film": "O at 1.96, 2.03, 2.05, 2.14 and 2.30 Å; nearest metal Zn at 2.68 Å", "moved_from_there_Å": 0.18, "spin_in_s,_p_and_d": {"r²SCAN": "0.004 0.004 0.009", "LAK": "0.002 0.003 0.011", "HSE06": "0.005 0.005 0.008"}, "isotropic_coupling_MHz": {"r²SCAN": 17.4, "LAK": 8.8, "HSE06": 20.0}, "principal_values_MHz": {"r²SCAN": [14.6, 17.7, 19.9], "LAK": [5.6, 9.1, 11.6], "HSE06": [17.2, 20.0, 22.8]}}, {"nucleus": "¹¹⁵In of atom 1", "neighbours": "O at 2.10, 2.14, 2.19, 2.21 and 2.25 Å; nearest metal In at 3.23 Å", "from_the_defect_Å": 4.96, "in_the_perfect_film": "O at 2.10, 2.14, 2.16, 2.20 and 2.27 Å; nearest metal In at 3.22 Å", "moved_from_there_Å": 0.08, "spin_in_s,_p_and_d": {"r²SCAN": "0.008 0.003 0.000", "LAK": "0.008 0.002 0.000", "HSE06": "0.008 0.003 0.000"}, "isotropic_coupling_MHz": {"r²SCAN": 261, "LAK": 209, "HSE06": 224}, "principal_values_MHz": {"r²SCAN": [258, 259, 267], "LAK": [206, 206, 215], "HSE06": [221, 221, 231]}}, {"nucleus": "⁶⁷Zn of atom 50", "neighbours": "O at 1.94, 1.94, 2.12, 2.16 and 2.49 Å; nearest metal Zn at 2.89 Å", "from_the_defect_Å": 4.74, "in_the_perfect_film": "O at 1.90, 1.93, 2.14, 2.26 and 2.43 Å; nearest metal Zn at 2.89 Å", "moved_from_there_Å": 0.11, "spin_in_s,_p_and_d": {"r²SCAN": "0.006 0.003 0.001", "LAK": "0.006 0.004 0.001", "HSE06": "0.006 0.004 0.001"}, "isotropic_coupling_MHz": {"r²SCAN": 26.4, "LAK": 25.8, "HSE06": 25.3}, "principal_values_MHz": {"r²SCAN": [25.5, 26.0, 27.6], "LAK": [24.9, 25.4, 27.1], "HSE06": [24.5, 24.9, 26.7]}}, {"nucleus": "¹¹⁵In of atom 11", "neighbours": "O at 2.14, 2.15, 2.16, 2.17, 2.23 and 2.35 Å; nearest metal In at 2.96 Å", "from_the_defect_Å": 5.13, "in_the_perfect_film": "O at 2.11, 2.13, 2.15, 2.21, 2.29 and 2.32 Å; nearest metal In at 2.95 Å", "moved_from_there_Å": 0.06, "spin_in_s,_p_and_d": {"r²SCAN": "0.005 0.002 0.001", "LAK": "0.005 0.002 0.001", "HSE06": "0.005 0.002 0.001"}, "isotropic_coupling_MHz": {"r²SCAN": 152, "LAK": 127, "HSE06": 135}, "principal_values_MHz": {"r²SCAN": [150, 150, 157], "LAK": [124, 124, 132], "HSE06": [133, 133, 140]}}], "ESR_pattern's_standard_deviation_mT": {"whole": {"r²SCAN": 71.9, "LAK": 73.2, "HSE06": 71.8}, "without_the_nucleus_that_adds_most": {"r²SCAN": 35.8, "LAK": 28.0, "HSE06": 29.6}}, "run_times": ["r²SCAN single point with spin, and hyperfine couplings, in VASP (167 atoms): 1,595 s on 16 vCPUs (Intel Xeon).", "LAK single point with spin, and hyperfine couplings, in VASP (167 atoms): 2,627 s on 16 vCPUs (AMD EPYC).", "HSE06 single point with spin, and hyperfine couplings, in VASP (167 atoms): 4,033 s on 32 vCPUs (AMD EPYC)."]}